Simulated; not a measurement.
{"formula": "MgNiSnO4", "space_group": "Imma", "property": "Bader charges", "method": {"name": "r²SCAN+U (U = 2.4 eV on Ni), with Bader's analysis of the density", "program": "our DFT code", "known_error": "In our tests on over 100 crystals, our DFT code's and VASP's mean charges of an element differed by 0.01 e in the median, and by about 0.3 e at most, in perchlorates, where our DFT code's match a calculation with all the electrons."}, "notes": ["A Bader charge is not an oxidation state: in a salt it's usually smaller, and in an alloy it also counts how the atoms share the space.", "Our own script averages the atoms' charges, and gives any maximum of the density on a bond between two like atoms of a non-metal or metalloid to those atoms.", "The values leave out spin–orbit coupling.", "The remaining notes are on the crystal's structure and ground state.", "In our tests on oxides of divalent Mn or Ni, the gap in r²SCAN with a U was mostly too narrow, by up to 1.8 eV.", "r²SCAN+U can choose the wrong magnetic order, or give one to a crystal that really has none."], "structure": {"cell": {"a": 6.034, "b": 6.218, "c": 8.562}, "sites": [["Mg", "4e", 0, 0.25, 0.6344], ["Ni", "4c", 0.25, 0.25, 0.25], ["Sn", "4a", 0, 0, 0], ["O", "8h", 0, 0.0173, 0.2369], ["O", "8i", 0.2327, 0.25, 0.0035]], "relaxed_in": "r²SCAN+U (U = 2.4 eV on Ni)", "starting_structure": "a calculated one from the Alexandria database"}, "values": {"mean_charges_e": {"Mg": 1.75, "Ni": 1.31, "Sn": 2.53, "O": -1.4}, "mean_basin_volumes_Å3": {"Mg": 5.4, "Ni": 8.9, "Sn": 9.7, "O": 14.1}}, "ground_state": {"method": "r²SCAN+U", "program": "our DFT code", "energy_above_hull_meV_per_atom": 12, "magnetic_order": "antiferromagnetic"}, "run_times": {"this_property": ["Our DFT code, r²SCAN+U single point with Bader charges (28 atoms, 108 k-points, spin-polarised): 46 s on 16 vCPUs (AMD EPYC)."]}}